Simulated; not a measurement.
{"defect": "Si in place of Ga", "place": "1.5 Å into the GaN from interface 2, the N face, (000-1), of GaN under Si₃N₄", "stack": "Si₃N₄ on the polar faces of GaN", "series": ["Si on the Ga site of GaN in a stack of Si₃N₄ on the polar faces of GaN, by its depth at interface 2, the N face, (000-1), of GaN under Si₃N₄"], "model": "The clean cell has 292 atoms and is 11.5 × 11.5 Å in the plane. It repeats 12 Å of GaN and 11 Å of amorphous Si₃N₄, with no vacuum. In the plane the GaN has r²SCAN's lattice constant (a = 3.184 Å). The film is one small network of about 3.0 g/cm³, which stands in for the glass. 10% of its atoms are H, which its band edges and permittivity leave out. Interface 1 has 13 Ga–N bonds to the film. Interface 2 has seven N–Si bonds to the film, with three threefold N atoms left unbonded to it. Both faces' bonding was chosen by counting electrons, to fill every bond and to offset the crystal's polarisation. In r²SCAN the highest filled level, which lies mostly on N in the film, is 0.4 eV over the channel's valence edge. The cell has one twofold N atom, five fourfold N atoms and one fivefold Si atom. The cell is one of 48 networks that were annealed by switching bonds under a model of springs, with 21 H atoms on chosen sorts of site. The learned potential PET-MAD relaxed the lowest, and r²SCAN chose among eight for a low energy, a clean gap, a small field in the channel and a usual density. The cell was aged until 47 anneals and pushes with PET-MAD proposed nothing that r²SCAN put 0.01 eV lower. r²SCAN then relaxed its atoms and its period. A real interface has many local structures, and this is only one.", "method": "Plane-wave PAW DFT in our DFT code, with waves that fade out about a cutoff of 510 eV and end at 561, the one k-point (¼, ¼, ¼) and 0.01 eV of Gaussian smearing. The meta-GGA r²SCAN and the screened hybrid HSE06 each relaxed all the atoms, at a fixed lattice. The learned potential PET-MAD, which knows no charge, relaxed 54 starts near this site and proposed 12 forms. Rough neutral single points, and then the relaxed states' orbitals, suggested which charges could be stable with the Fermi level between about 0.0 and 4.7 eV on HSE06's scale below. No charge past ±4 was tried, nor past ±2 in a cell that differs from the clean one only by an O atom or an added H. r²SCAN relaxed the likeliest forms, and some that were built by rule, with the charge +1 or 0. In each charge that it held, it also relaxed any new form among the lowest two that another learned potential found from those forms and 32 or more distortions. That search had two rounds, whose starts and forms are counted together, repeats included. The second had more and other distortions, and handed up to twice as many forms to r²SCAN. HSE06 relaxed the lowest of them and further starts, with the charge +1, 0 or −1. Each charge's lowest state was then solved again, in every functional, with a free spin and a search for lower electronic states. A charge counts only if it stays at the defect. Its periodic images are removed by this study's own solution of Komsa and Pasquarello's model, with a Gaussian charge and a fitted dipole between layers of calculated permittivity, lined up at the far atoms. As a check, HSE06 relaxed each state again in a cell of twice the area, without that search. A layer's band edges are calculated apart, in the same functional on a k-mesh, and lined up by the potential at its inner atoms. They are the bulk material's, and lack a thin layer's confinement, though a monolayer's are those of the lone sheet. A crystal's have r²SCAN's shift from spin–orbit coupling, which nothing else has, and a glass's lie in the tails of its bands. No energy has vibrations or temperature.", "known_errors": "Against 10 measured levels of dangling bonds at Si and SiC under SiO₂, HSE06 was 0.58 eV off on average (28% of the gap). That failed our check, as it did no better between like cases than predicting no change. On Si its +1/0 levels were on average 0.31 eV too low (28%), and its 0/−1 levels 0.13 eV too high (12%). On SiC those of a C adatom over a second-layer C, which may not be the measured centre, were 2.01 eV too high (62%). On the hollow site, which was tried afterwards, its +1/0 level was 0.43 eV too low (13%), and its 0/−1 level 0.92 eV too high (28%). Against 46 measured levels of main-group defects in bulk crystals, placed in the middle of such stacks' channels, HSE06 gave a value for 43, and was 0.13 eV off on average (7% of the gap). That missed our marks, but beat predicting no change between like cases. Against 24 measured levels of transition metals placed likewise, HSE06 was 0.18 eV off on average (13% of the gap). That passed our check. Against 9 measured levels in insulators, which are less surely assigned, HSE06 gave a value for 7, and was 0.54 eV off on average (8% of the insulator's calculated gap), mostly too low. That missed our marks, but beat predicting no change between like cases. Against 36 measured valence offsets at insulators, HSE06 was 0.73 eV off on average (36% of their size), mostly too low. That missed our marks, but beat predicting no change between like cases. HSE06's isotropic hyperfine couplings were a median of 22% from 9 measured ones. That missed our marks, but beat predicting no change between like cases. This stack's HSE06 barrier for holes from amorphous Si₃N₄ into GaN, at its (0001) face, is 0.10 eV (23%) over the median of 4 laboratories' measurements, which span 1.6 eV. This stack's HSE06 barrier for holes from GaN into amorphous Si₃N₄, at its (000-1) face, is 0.51 eV (11% of the latter layer's calculated gap) under the median of 2 laboratories' measurements. At the nitride's K centre (a dangling bond on Si with three N behind it), HSE06 had the neutral's spin on that Si, as measured, at 6 of 6 sites, and the measured negative U at 2 of 6 sites (with no value at 1). The mean of its two levels was 1.22 eV too low (27% of the gap). This is no independent check. A 4×4 k-mesh moved r²SCAN's formation energies of seven defects by up to 0.03 eV (about 1%) in a stack on Si that is 12 Å wide, and a Si vacancy's by 0.18 eV (about 5%) in one of 11 Å. The search for forms had one round unless the method says two, and it can miss a lower one, above all in a glass. After one round, a harder search put some charge over 0.1 eV lower in r²SCAN in 18 of 70 random defects, by 0.55 eV on average (19% of those formation energies) and up to 1.3. After two, a third round did so in 8 of 50 others, by 0.47 eV on average (23% of those formation energies) and up to 1.0. A state with fewer than two unpaired electrons had our DFT code's light search for lower electronic states, and its standard one lowered none of 180 such states. In 139 defects, VASP's r²SCAN levels on the same structures differed by 0.02 eV on average (0.8% of the first layer's HSE06 gap).", "notes": ["In HSE06 the valence band of amorphous Si₃N₄ reaches into the gap of GaN, to 0.27 eV, so a level or a Fermi level under that lies in that band.", "At a level outside the gap of GaN, one of the two charges would in time give its carrier to those bands. It stays at the defect here, since this thin cell's gap is wider or its own atoms hold it."], "conventions": "Edges, levels and orbitals count from each functional's own valence edge of GaN, where that layer comes nearest to the defect. A formation energy has the Fermi level there, and exchanges atoms with Si and α-Ga. A solid element has its r²SCAN structure, a dense k-mesh, and no spin unless it's Cr, Mn, Fe, Co or Ni. A hybrid's energy for a metal is a doubtful zero, as the program often warned there of an unstable state, and its search lowered Co and Ni by 0.1 to 0.3 eV an atom. Atoms keep their numbers in the clean stack. The near atoms' places count from the defect's centre, with z across the layers. Each is at its periodic image nearest that, so a bond may cross the cell's edge. An IAO charge is an atom's charge in our DFT code's intrinsic atomic orbitals. A distortion includes any shift of whole layers against each other, which so small a cell can exaggerate.", "the_site_in_the_clean_stack_in_HSE06": {"atoms": [{"atom": "Ga18", "bonds_angstrom": ["N 1.853", "N 1.944", "N 1.962", "N 1.995"], "bond_angles_degrees": [107.2, 107.4, 107.6, 110.8, 111.7, 111.9], "iao_charge": 0.85}]}, "band_edges_eV": {"HSE06": {"GaN": {"valence": 0.0, "conduction": 3.21}, "amorphous Si₃N₄": {"valence": 0.27, "conduction": 4.72}}, "HISS": {"GaN": {"valence": 0.0, "conduction": 4.06}, "amorphous Si₃N₄": {"valence": 0.21, "conduction": 5.49}}, "TASK": {"GaN": {"valence": 0.0, "conduction": 3.11}, "amorphous Si₃N₄": {"valence": 0.35, "conduction": 4.86}}, "r²SCAN": {"GaN": {"valence": 0.0, "conduction": 2.36}, "amorphous Si₃N₄": {"valence": 0.37, "conduction": 3.92}}, "G₀W₀ from HSE06, in the bulk crystal, on HSE06's scale, with no like correction to the defect's levels": {"known_error": "G₀W₀'s edges aren't shown to be better than the hybrids'. It has no vertex terms or vibrations, its gap of Si is 1.41 eV, or 26% over the 1.12 measured at room temperature, and a start from r²SCAN made seven crystals' gaps 6 to 15% narrower.", "GaN": {"valence": -0.8, "conduction": 3.11}}}, "lowest held charges as the Fermi level rises through the gap of GaN": {"HSE06": ["+1"], "HISS": ["+1"], "TASK": ["+1"], "r²SCAN": ["+1"]}, "charge_transition_levels": [{"charges": "+1/−1", "eV": {"HSE06": 4.57, "HISS": 4.99, "TASK": 4.32}, "against GaN": {"over the conduction edge": ["HSE06", "HISS", "TASK"]}, "in_HSE06": {"both_charges_can_be_the_lowest": true, "mass_weighted_distortion_angstrom_root_u": 7.7, "that without the shift of the whole GaN against the rest": 6.8, "note": "The two charges differ in their bonds, so the distortion and any relaxation energy include that rebonding, which may have a barrier.", "from the edges of GaN, eV": {"over_valence": 4.57, "under_conduction": -1.36}, "from the edges of amorphous Si₃N₄, eV": {"over_valence": 4.29, "under_conduction": 0.15}, "eV in a cell of twice the area": 4.58}}], "charge_states": [{"charge": "+1", "formation_energy_eV": {"HSE06": -3.65, "HISS": -3.98, "r²SCAN": -3.04}, "in_HSE06": {"net_spin_moment_mu_B": 0, "atoms": [{"atom": "Si293", "bonds_angstrom": {"N5": 1.688, "N33": 1.771, "N4": 1.798, "N2": 1.829}, "bond_angles_degrees": [107.2, 108.3, 108.6, 109.9, 111.1, 111.5], "iao_charge": 1.44}], "new_bonds_angstrom": {"N2–Si293": 1.83, "N4–Si293": 1.8, "N5–Si293": 1.69, "N33–Si293": 1.77}, "largest_move_of_a_host_atom_angstrom": {"within 5 Å": 0.21, "beyond": 0.06}, "included_correction_for_periodic_images_eV": 0.11, "near_atoms_angstrom": {"Si293": [0.0, 0.0, 0.0], "N5": [0.44, 1.55, -0.49], "N33": [-0.02, -0.09, 1.77], "N4": [1.15, -1.24, -0.62], "N2": [-1.66, -0.45, -0.62], "Si188": [1.12, -1.39, -2.38], "Ga21": [-0.82, 2.94, -0.11], "Si192": [-1.86, -0.45, -2.37], "Ga50": [0.44, 1.74, 2.47], "Ga23": [2.18, 2.16, -0.07], "Ga47": [-1.79, -0.57, 2.49], "Ga49": [1.33, -1.35, 2.52], "Ga28": [-3.09, 0.82, -0.07], "Ga16": [-2.16, -2.4, -0.13], "Ga20": [3.11, -0.87, -0.07], "Ga17": [0.78, -3.17, -0.04], "N274": [-0.6, -1.52, -2.89]}}, "change of HSE06's formation energy in a cell of twice the area, eV": 0.0}, {"charge": "−1", "formation_energy_eV": {"HSE06": 5.49, "HISS": 6.0}, "in_HSE06": {"net_spin_moment_mu_B": 0, "atoms": [{"atom": "Si293", "bonds_angstrom": {"N5": 1.717, "N4": 1.72, "N33": 1.808, "Ga20": 2.389}, "bond_angles_degrees": [76.8, 110.4, 110.7, 112.7, 116.0, 124.7], "iao_charge": 1.12}, {"atom": "N4", "bonds_angstrom": {"Si188": 1.662, "Si293": 1.72, "Ga17": 1.884}, "bond_angles_degrees": [111.3, 122.0, 126.3], "iao_charge": -1.06, "iao_charge_in_the_clean_stack": -0.91}, {"atom": "Ga20", "bonds_angstrom": {"N7": 1.92, "N35": 1.999, "N8": 2.027, "Si293": 2.389}, "bond_angles_degrees": [93.4, 94.7, 103.5, 104.5, 119.7, 143.1], "iao_charge": 0.56, "iao_charge_in_the_clean_stack": 0.85}], "new_bonds_angstrom": {"N4–Si293": 1.72, "N5–Si293": 1.72, "Ga20–Si293": 2.39, "N33–Si293": 1.81}, "broken_bonds_angstrom": {"N4–Ga20": 2.61}, "largest_move_of_a_host_atom_angstrom": {"within 5 Å": 0.5, "beyond": 0.27}, "localised_orbitals": [{"eV": 2.63, "spin": "both", "filling": 1.0, "share_on_the_near_atoms": 0.86, "largest_shares": {"Si293": 0.2, "N4": 0.19, "Ga20": 0.16, "N35": 0.08}}], "included_correction_for_periodic_images_eV": 0.1, "near_atoms_angstrom": {"Si293": [0.79, 0.04, 0.16], "N5": [0.54, 1.6, -0.49], "N4": [0.77, -1.42, -0.75], "N33": [0.13, -0.07, 1.84], "N2": [-1.94, -0.54, -0.71], "Si188": [0.98, -1.44, -2.39], "Ga21": [-0.77, 2.87, -0.13], "Ga47": [-1.69, -0.54, 2.4], "Ga50": [0.52, 1.76, 2.49], "Si192": [-1.97, -0.5, -2.38], "Ga20": [3.09, -0.62, 0.14], "Ga23": [2.27, 2.23, -0.05], "Ga28": [-3.08, 0.78, -0.1], "Ga16": [-2.15, -2.36, -0.2], "Ga49": [1.44, -1.34, 2.58], "Ga17": [0.72, -3.17, -0.05], "N274": [-0.72, -1.55, -2.99], "N8": [3.69, 1.09, -0.77], "N35": [3.24, -0.79, 2.12], "N7": [4.3, -1.94, -0.55]}}, "change of HSE06's formation energy in a cell of twice the area, eV": 0.02}], "to_add_to_HSE06's_formation_energies_eV": {"with Ga from GaN that is in equilibrium with the element N": -1.12, "with Si from amorphous Si₃N₄ that is in equilibrium with the element N": 2.1}, "charges_tried_and_not_held": {"HSE06": {"0": "an electron lay in the stack's own empty states, wholly or in part"}, "r²SCAN": {"0": "an electron lay in the stack's own empty states, wholly or in part"}}, "agreement_of_the_functionals": {"formation_energies_of_one_sign": "2 of 2"}, "run_times": ["r²SCAN relaxation in our DFT code, 6 runs (292 atoms): 60 to 747 s each on 16 vCPUs (AMD EPYC, Intel Xeon).", "search of the defect's forms with the learned potential PET-MAD, 2 runs (292 atoms): 350 to 544 s each on 16 vCPUs (AMD EPYC).", "r²SCAN single point with a search for lower states in our DFT code, 2 runs (292 atoms): 124 to 396 s each on 16 vCPUs (AMD EPYC, Intel Xeon Platinum 8488C).", "r²SCAN rough single points on the proposed forms in our DFT code, 2 runs (292 atoms): 159 to 308 s each on 16 vCPUs (Intel Xeon).", "relaxations with a learned potential, and not DFT, 2 runs (292 atoms): 7 to 13 s each on one shared H100.", "HSE06 relaxation in our DFT code, 4 runs (292 atoms): 520 to 1,143 s each on 16 vCPUs (AMD EPYC, Intel Xeon).", "HSE06 single point with a search for lower states in our DFT code, 3 runs (292 atoms): 599 to 762 s each on 32 vCPUs (AMD EPYC).", "HSE06 relaxation in our DFT code, 2 runs (292 atoms): 843 to 1,839 s each on 32 vCPUs (AMD EPYC, AMD EPYC 9755).", "HISS single point with a search for lower states in our DFT code, 2 runs (292 atoms): 52 to 53 s each on one H100.", "HISS single point with a search for lower states in our DFT code (292 atoms): 620 s on 32 vCPUs (AMD EPYC).", "TASK single point with a search for lower states in our DFT code, 2 runs (292 atoms): 13 s each on one H100.", "TASK single point with a search for lower states in our DFT code (292 atoms): 135 s on 16 vCPUs (AMD EPYC).", "HSE06 relaxation in our DFT code, 3 runs (584 atoms): 42 to 50 s each on one H100."]}